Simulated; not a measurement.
{"formula": "LaInBi3", "space_group": "P2_1/m", "property": "relaxed structure and formation energy", "method": {"name": "r²SCAN+rVV10", "program": "dft"}, "notes": ["The values with spin–orbit coupling rest on a further run, with no atom moved. All the others leave it out.", "The hull is built from a list of measured and predicted phases of these elements, in the same method. Most of those were relaxed by a learned potential and then loosely by DFT, which in a few left the potential's cell as it was.", "Without spin–orbit coupling, which lowers free atoms of Tl, Pb, Bi and Po, the cohesive energy is too high.", "The states at the Fermi level are averaged over about 0.1 eV.", "A label such as Bi1 counts that element's sites, in the structure's order.", "The formation energy is relative to double hcp La, fcc In and rhombohedral Bi.", "Our list of phases has no other structure of this formula, so none was compared."], "structure": {"cell": {"a": 6.194, "b": 6.709, "c": 8.009, "beta": 104.19}, "sites": [["La", "2e", 0.2273, 0.25, 0.3723], ["In", "2e", 0.372, 0.25, 0.8128], ["Bi", "2a", 0, 0, 0], ["Bi", "2e", 0.6666, 0.25, 0.1828], ["Bi", "2e", 0.7988, 0.25, 0.5891]], "relaxed_in": "r²SCAN+rVV10", "before_relaxation": {"source": "a calculated one from the Alexandria database", "space_group": "P2_1/m", "cell": {"a": 6.231, "b": 6.797, "c": 8.07, "beta": 103.88}, "sites": [["La", "2e", 0.2269, 0.25, 0.3718], ["In", "2e", 0.3742, 0.25, 0.8133], ["Bi", "2a", 0, 0, 0], ["Bi", "2e", 0.669, 0.25, 0.1872], ["Bi", "2e", 0.8028, 0.25, 0.5945]]}}, "values": {"formation_energy_eV_per_atom": -0.426, "energy_above_hull_meV_per_atom": 122, "cohesive_energy_eV_per_atom": 3.33, "band_gap_eV": 0.0, "states_at_fermi_level_per_eV_per_atom": 0.32, "unenhanced_sommerfeld_coefficient_mJ_per_K2_per_mol_of_atoms": 0.74, "density_g_per_cm3": 9.06, "volume_Å3_per_atom": 32.27, "magnetic_order": "none", "formation_energy_with_spin_orbit_eV_per_atom": -0.426, "band_gap_with_spin_orbit_eV": 0.0, "states_at_fermi_level_with_spin_orbit_per_eV_per_atom": 0.36, "dimensions_of_bonding": 3, "is_polar": false, "nearest_neighbours_Å": {"In–Bi": 3.08, "Bi–Bi": 3.15, "La–Bi": 3.38}, "neighbours": {"La": "8 Bi at 3.38 to 3.54 Å and 1 In at 3.42 Å", "In": "7 Bi at 3.08 to 3.56 Å and 1 La at 3.42 Å", "Bi1": "6 Bi (2 at 3.27, 2 at 3.35 and 2 at 3.63 Å), 2 La at 3.41 Å and 2 In at 3.47 Å", "Bi2": "3 In (1 at 3.08 and 2 at 3.36 Å), 3 Bi (1 at 3.15 and 2 at 3.27 Å) and 2 La at 3.43 Å", "Bi3": "3 Bi (1 at 3.15 and 2 at 3.63 Å), 4 La (2 at 3.38, 1 at 3.51 and 1 at 3.54 Å) and 2 In at 3.54 and 3.56 Å"}, "lowest_mixture_of_other_formulas": [{"formula": "LaBi2", "space_group": "C2/m", "share_of_atoms": 0.6, "formation_energy_eV_per_atom": -0.887, "structure_is_from": "our own calculations"}, {"formula": "InBi", "space_group": "F-43m", "share_of_atoms": 0.4, "formation_energy_eV_per_atom": -0.04, "structure_is_from": "the Materials Project"}], "energy_above_that_mixture_meV_per_atom": 122}, "notes_on_the_results": {"notes": ["DFT reaches this structure both by itself and after a learned potential has taken the relaxation's first steps. No distortion of lower symmetry was looked for, except any that an order of spins or orbitals brings, so the crystal may be unstable against one.", "The InBi in the mixture lies 13 meV per atom below a measured form, which is in space group P4/nmm (COD 9008957).", "No moments survive from a start with parallel spins."], "on_the_method": {"known_error": "On compounds with a large volume per atom in our tests, it missed measured formation enthalpies by 0.06 eV per atom and volumes by 1.7% on average. Its competing phases and elements may have used any of our builds. Put on one zero, their energies agreed within 0.13 meV per atom in nine of ten, but about one magnetic run in fifty ended in another state."}}, "run_times": {"relaxation_and_ground_state": ["The learned potential PET-MAD, first guess at the structure, which DFT may not use (10 atoms): 12 s on 4 vCPUs (AMD EPYC).", "r²SCAN+rVV10 single point, 2 runs (10 atoms, 30 k-points, spin-polarised): 24 s each on 4 vCPUs (Intel Xeon).", "r²SCAN+rVV10 single point, 3 runs (10 atoms): from 5 s (120 k-points, light settings) to 12 s (120 k-points, spin-polarised, light settings) on 16 vCPUs, summing to 27 s.", "r²SCAN+rVV10 relaxation, 3 runs (10 atoms): from 7 s (48 k-points, 6 steps) to 24 s (120 k-points, 8 steps) on 16 vCPUs, summing to 48 s.", "r²SCAN+rVV10 single point with band energies (10 atoms, 150 k-points, bands at 228 k-points): 15 s on 16 vCPUs (AMD EPYC).", "r²SCAN+rVV10 single point with density of states (10 atoms, 60 k-points, 480-point k-mesh for the density of states): 10 s on 16 vCPUs (AMD EPYC).", "r²SCAN+rVV10+SOC single point with density of states (10 atoms, 60 k-points, 480-point k-mesh for the density of states): 53 s on 16 vCPUs (Intel Xeon).", "Together these used 45 vCPU-minutes."]}}